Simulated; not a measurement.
{"film": "amorphous In–Zn oxide (In:Zn = 1:2)", "defect": "none", "method": "Plane-wave PAW DFT in VASP 6.6.1, with the potentials In_d, Ga_d_GW, Zn, O and H, at 450 eV, in a periodic amorphous cell of about 72 metal atoms, made self-consistent at the one k-point (¼, ¼, ¼). Each run begins with a rough one in PBEsol, which in a charged cell gives a BRMIX warning, as it starts from neutral atoms. Every run is a single point at a structure that r²SCAN relaxed in our DFT code, in a cell that a learned potential had quenched. r²SCAN and LAK are meta-GGAs, and HSE06 is a screened hybrid. A quadrupole coupling, as NMR sees it, is C_Q = eQV_zz/h, where V_zz is the largest principal value in size of the electric field gradient at the nucleus, with the atoms at rest and no spin. η is that tensor's asymmetry, from 0 to 1, and near 1 the sign of C_Q means little. Q is 2.85783 for ²H, −25.58 for ¹⁷O, 772 for ¹¹⁵In, 107 for ⁷¹Ga and 122 for ⁶⁷Zn, in mb (Pyykkö, Mol. Phys. 116, 1328, 2018), the last good to 8%. The cores are frozen, so their polarisation is left out. Semicore r²SCAN frees the s and p shells under the metals' d shells, with their _sv_GW potentials at 520 eV. In, Ga and Zn count as bonded to O within 2.65, 2.35 and 2.5 Å, and to H within 2.45, 2.2 and 2.25, and H to O within 1.3.", "film's_making": "The film is modelled by 7 cubic, periodic and stoichiometric cells of 156 atoms, with no surface and no hydrogen of their own. A learned potential cooled each from a melt, at 10 K/ps from 1,900 to 700 K, at no pressure. 1 more of this film's cells was dropped for beginning to crystallise. r²SCAN relaxed the cells to zero pressure, though a cube keeps a shear stress of about 1 GPa, and aged them: it put a vacancy (neutral, and +2) or a proton at each O, or a hydride beside each metal atom, relaxed, undid that and relaxed again, and kept any form that was over 0.04 eV lower with no O–O or metal–metal bond. A wider search can still find lower ones. A sputtered or ALD film isn't made so, and its structure may differ.", "known_errors": "Against PySCF's r²SCAN with all electrons in 11 small molecules, the gradients at In, Ga and Zn were on average 10 to 12% too small with the usual potentials, and 2 to 4% with semicore ones, which free the next s and p shells. With either they were about 4% too small at O, and 3% too large at H. In four cells of amorphous InGaZnO₄, semicore potentials raised In's by 10%, Ga's by 9% and Zn's by 4%. No value here is corrected for that. In five defects' cells with the usual potentials, a cutoff of 600 eV or four k-points moved an element's in r²SCAN by under 1% on average. No larger cell was tried, and no second code has repeated a film.", "lab_check": "Against seven measured couplings of Zn, Ga and O in crystalline oxides and hydroxides, r²SCAN's median miss was 20%, which misses our bar of 15%, LAK's 20% and HSE06's 18%. r²SCAN's were 20 to 26% too small at three Ga, 43% at the one Zn, and up to 17% too large at three O. With semicore potentials, which we tried afterwards, its median miss was 18%. We found none at In or H, or in a film.", "series": "Quadrupole couplings: perfect cells of amorphous In–Zn oxide (In:Zn = 1:2)", "cell": {"name": "cell 3", "atoms": "In24 Zn48 O84", "side_Å": 12.44, "film's_density_g/cm³": 6.17}, "¹¹⁵In": {"columns": "the atom (and its neighbours), its shortest and longest bonds in Å, C_Q in MHz in r²SCAN, LAK, HSE06 and semicore r²SCAN, and η in r²SCAN", "rows": ["0 (5 O) 2.11 2.25 -161 -160 -171 -179 0.51", "1 (6 O) 2.13 2.26 -116 -115 -124 -127 0.23", "2 (5 O) 2.11 2.17 213 211 226 248 0.52", "3 (6 O) 2.16 2.51 168 166 176 196 0.29", "4 (7 O) 2.16 2.49 118 116 123 119 0.55", "5 (5 O) 2.07 2.19 285 284 303 316 0.30", "6 (6 O) 2.12 2.53 159 159 167 166 0.23", "7 (6 O) 2.11 2.27 183 181 193 197 0.57", "8 (6 O) 2.14 2.30 214 213 227 236 0.42", "9 (6 O) 2.08 2.61 134 133 142 145 0.94", "10 (6 O) 2.15 2.30 113 112 117 111 0.73", "11 (6 O) 2.12 2.37 184 184 193 200 0.56", "12 (5 O) 2.09 2.21 213 210 225 233 0.53", "13 (5 O) 2.09 2.13 265 263 278 291 0.20", "14 (5 O) 2.07 2.17 120 120 126 144 0.48", "15 (6 O) 2.11 2.27 61 60 65 55 0.95", "16 (6 O) 2.16 2.27 101 100 107 120 0.84", "17 (6 O) 2.07 2.47 345 342 361 369 0.54", "18 (5 O) 2.09 2.22 113 113 118 123 0.71", "19 (6 O) 2.11 2.34 165 165 173 176 0.98", "20 (5 O) 2.09 2.20 273 268 288 315 0.41", "21 (6 O) 2.11 2.63 214 213 222 225 0.13", "22 (5 O) 2.08 2.20 -187 -186 -200 -212 0.73", "23 (6 O) 2.07 2.33 216 214 228 222 0.57"], "mean_size_of_C_Q_MHz": {"all": {"r²SCAN": 180, "LAK": 179, "HSE06": 190, "semicore r²SCAN": 197}, "the 9 with 5 O": {"r²SCAN": 203, "LAK": 202, "HSE06": 215, "semicore r²SCAN": 229}, "the 14 with 6 O": {"r²SCAN": 169, "LAK": 168, "HSE06": 178, "semicore r²SCAN": 182}}}, "⁶⁷Zn": {"columns": "the atom (and its neighbours), its shortest and longest bonds in Å, C_Q in MHz in r²SCAN, LAK, HSE06 and semicore r²SCAN, and η in r²SCAN", "rows": ["24 (4 O) 1.91 2.00 -16.8 -17.1 -17.6 -18.6 0.61", "25 (4 O) 1.95 2.01 17.9 18.3 18.1 19.0 0.19", "26 (4 O) 1.96 2.05 11.7 12.0 12.0 12.3 0.45", "27 (4 O) 1.96 2.06 11.6 11.8 11.9 12.1 0.93", "28 (5 O) 1.99 2.22 -16.7 -17.1 -17.0 -16.7 0.94", "29 (4 O) 1.92 2.00 13.2 13.5 13.6 13.4 0.84", "30 (4 O) 1.92 2.11 -23.7 -24.1 -25.2 -25.3 0.29", "31 (4 O) 1.93 2.03 25.1 25.5 25.4 25.9 0.52", "32 (4 O) 1.93 2.06 -14.5 -14.7 -15.1 -14.7 0.69", "33 (4 O) 1.99 2.04 -18.4 -18.9 -19.1 -19.2 0.47", "34 (4 O) 1.95 2.03 14.8 15.1 15.1 15.1 0.77", "35 (4 O) 1.95 2.03 17.1 17.6 17.4 18.0 0.68", "36 (4 O) 1.97 2.00 -15.6 -15.9 -16.3 -16.0 0.73", "37 (4 O) 1.93 2.10 42.8 43.7 43.2 44.6 0.42", "38 (4 O) 1.92 1.98 17.6 17.9 18.0 17.6 0.39", "39 (4 O) 1.97 2.07 19.8 20.3 20.2 20.5 0.41", "40 (5 O) 1.96 2.49 -11.5 -11.7 -11.8 -11.9 0.67", "41 (6 O) 2.00 2.36 10.2 10.5 10.3 -10.8 0.95", "42 (4 O) 1.94 2.17 22.2 22.6 22.8 22.9 0.78", "43 (4 O) 1.92 2.00 -19.7 -20.0 -20.8 -19.0 0.26", "44 (4 O) 1.95 2.00 -19.0 -19.3 -19.7 -20.0 0.29", "45 (5 O) 1.94 2.45 -12.1 -12.3 -12.5 -12.7 0.40", "46 (5 O) 1.97 2.35 25.1 25.6 25.2 26.2 0.57", "47 (4 O) 1.91 2.09 26.4 26.9 26.8 26.9 0.59", "48 (4 O) 1.94 2.04 35.2 35.9 35.3 36.4 0.12", "49 (4 O) 1.91 2.03 19.9 20.3 20.3 20.4 0.82", "50 (4 O) 1.94 2.00 -6.0 -6.2 -6.1 -7.1 0.21", "51 (4 O) 1.90 2.05 21.0 21.5 21.3 22.0 0.58", "52 (4 O) 1.94 1.97 9.2 9.3 9.2 9.7 0.41", "53 (4 O) 1.93 2.00 17.3 17.7 17.6 17.3 0.38", "54 (5 O) 1.91 2.40 -19.1 -19.5 -19.8 -18.9 0.39", "55 (4 O) 1.93 2.01 -14.8 -15.1 -15.5 -15.2 0.47", "56 (4 O) 1.92 2.08 43.5 44.3 43.8 45.0 0.33", "57 (4 O) 1.95 2.09 22.1 22.6 22.4 23.1 0.78", "58 (4 O) 1.95 1.96 24.8 25.3 25.1 25.7 0.24", "59 (4 O) 1.98 2.02 42.6 43.4 42.8 44.6 0.08", "60 (4 O) 1.90 2.01 -16.9 -17.1 -17.3 -17.1 0.78", "61 (5 O) 1.98 2.19 -6.9 -7.1 -7.1 -6.8 0.63", "62 (4 O) 1.93 2.09 -12.7 -12.9 -13.0 -14.1 0.40", "63 (5 O) 1.95 2.46 29.1 29.8 29.4 30.6 0.07", "64 (4 O) 1.94 2.27 34.6 35.3 35.0 36.4 0.22", "65 (5 O) 1.93 2.22 -30.3 -30.9 -31.5 -30.4 0.43", "66 (4 O) 1.90 2.20 -26.1 -26.5 -27.3 -26.7 0.84", "67 (4 O) 1.92 2.08 23.9 24.5 24.6 24.0 0.47", "68 (4 O) 1.90 2.02 -10.5 -10.6 -10.8 -10.7 0.44", "69 (4 O) 1.96 2.02 11.3 11.6 11.5 -11.6 0.90", "70 (4 O) 1.94 2.02 16.3 16.9 16.8 16.9 0.72", "71 (4 O) 1.88 2.11 -26.3 -26.6 -27.7 -27.1 0.87"], "mean_size_of_C_Q_MHz": {"all": {"r²SCAN": 20.1, "LAK": 20.5, "HSE06": 20.6, "semicore r²SCAN": 20.8}, "the 39 with 4 O": {"r²SCAN": 20.6, "LAK": 21.0, "HSE06": 21.1, "semicore r²SCAN": 21.3}, "the 8 with 5 O": {"r²SCAN": 18.9, "LAK": 19.3, "HSE06": 19.3, "semicore r²SCAN": 19.3}}}, "¹⁷O": {"columns": "the atom (and its neighbours), its shortest and longest bonds in Å, C_Q in MHz in r²SCAN, LAK, HSE06 and semicore r²SCAN, and η in r²SCAN", "rows": ["72 (In2Zn2) 1.99 2.51 3.35 3.10 3.53 3.34 0.21", "73 (In2Zn3) 2.00 2.49 3.15 2.97 3.30 3.16 0.30", "74 (InZn2) 1.92 2.07 4.45 4.16 4.63 4.43 0.20", "75 (In2Zn2) 1.92 2.22 -1.50 -1.43 -1.55 -1.49 0.11", "76 (In2Zn2) 1.91 2.19 2.51 2.39 2.59 2.51 0.24", "77 (InZn3) 1.97 2.16 -1.73 -1.70 -1.73 -1.72 0.72", "78 (In3Zn) 1.97 2.63 -2.25 -2.16 -2.28 -2.23 0.37", "79 (In3Zn) 1.99 2.47 1.05 1.00 1.10 1.03 0.60", "80 (Zn4) 1.88 2.12 2.19 1.98 2.25 2.19 0.53", "81 (Zn4) 1.92 1.98 -3.37 -3.22 -3.50 -3.35 0.52", "82 (InZn3) 1.94 2.16 -1.14 -1.08 -1.25 -1.15 0.63", "83 (In2Zn2) 1.96 2.16 1.79 1.71 1.87 1.78 0.51", "84 (InZn3) 1.98 2.18 -2.16 -2.06 -2.33 -2.16 0.59", "85 (In3Zn) 2.02 2.30 3.00 2.84 3.13 2.98 0.66", "86 (Zn4) 1.92 2.20 2.17 2.14 2.22 2.16 0.21", "87 (InZn3) 2.00 2.20 -2.84 -2.74 -2.99 -2.83 0.70", "88 (Zn5) 2.01 2.20 2.53 2.44 2.61 2.52 0.42", "89 (In2Zn2) 2.05 2.20 2.36 2.16 2.56 2.34 0.61", "90 (Zn4) 1.93 2.02 1.91 1.85 1.95 1.90 0.64", "91 (Zn4) 1.91 1.97 -1.76 -1.70 -1.79 -1.76 0.74", "92 (Zn4) 1.92 2.00 0.61 0.64 0.59 0.60 0.88", "93 (In4) 2.13 2.27 1.80 1.63 1.96 1.79 0.21", "94 (In3Zn) 2.02 2.26 -2.71 -2.59 -2.79 -2.68 0.57", "95 (In2Zn2) 1.96 2.21 2.11 2.04 2.10 2.09 0.48", "96 (In2Zn2) 1.94 2.17 -1.72 -1.69 -1.78 -1.70 0.85", "97 (In2Zn2) 2.02 2.22 2.21 2.09 2.33 2.20 0.12", "98 (InZn3) 1.97 2.37 2.53 2.41 2.59 2.51 0.18", "99 (In2Zn2) 1.97 2.20 1.64 1.65 1.61 1.63 0.74", "100 (In2Zn2) 2.07 2.24 -1.82 -1.66 -1.96 -1.81 0.49", "101 (InZn3) 1.97 2.19 -2.19 -1.96 -2.38 -2.19 0.65", "102 (InZn3) 1.95 2.12 -2.17 -2.09 -2.30 -2.16 0.52", "103 (InZn3) 1.94 2.15 -2.35 -2.18 -2.52 -2.34 0.59", "104 (In2Zn2) 1.95 2.20 1.79 1.72 1.89 1.79 0.56", "105 (InZn3) 1.95 2.28 3.51 3.37 3.62 3.51 0.51", "106 (Zn4) 1.93 2.00 2.01 1.90 2.06 1.99 0.94", "107 (In2Zn2) 1.97 2.27 2.19 2.07 2.30 2.18 0.92", "108 (In2Zn2) 1.97 2.19 3.32 3.11 3.46 3.30 0.75", "109 (In2Zn2) 1.90 2.43 -1.48 -1.38 -1.57 -1.48 0.58", "110 (In2Zn2) 1.96 2.20 2.55 2.41 2.66 2.55 0.69", "111 (In2Zn2) 1.98 2.35 2.47 2.39 2.56 2.46 0.85", "112 (In3Zn) 2.03 2.24 -2.61 -2.40 -2.81 -2.60 0.58", "113 (InZn3) 1.90 2.14 1.42 1.34 -1.51 1.42 0.93", "114 (In2Zn2) 1.94 2.49 1.34 1.22 1.47 1.33 0.96", "115 (Zn5) 2.05 2.36 -2.75 -2.66 -2.82 -2.73 0.89", "116 (In2Zn2) 1.99 2.16 1.27 1.24 1.27 1.28 0.59", "117 (InZn3) 1.90 2.11 -2.57 -2.45 -2.73 -2.55 0.95", "118 (Zn4) 1.95 2.02 2.59 2.52 2.66 2.57 0.74", "119 (In2Zn2) 1.99 2.19 -2.84 -2.75 -2.95 -2.82 0.82", "120 (InZn3) 1.97 2.44 2.68 2.59 2.79 2.68 0.49", "121 (InZn3) 1.94 2.12 -1.58 -1.45 -1.75 -1.58 0.30", "122 (In2Zn2) 1.94 2.20 -1.60 -1.51 -1.73 -1.60 0.45", "123 (In2Zn2) 1.95 2.21 -1.43 -1.38 -1.41 -1.42 0.71", "124 (InZn3) 1.91 2.40 3.09 2.94 3.23 3.08 0.87", "125 (In2Zn2) 1.95 2.25 -1.70 -1.62 -1.79 -1.69 0.82", "126 (In4) 2.16 2.21 1.15 1.12 -1.18 1.13 0.96", "127 (In2Zn3) 2.11 2.21 -1.70 -1.66 -1.74 -1.68 0.59", "128 (In2Zn2) 1.93 2.25 -1.52 -1.51 -1.55 -1.52 0.84", "129 (In2Zn2) 2.00 2.19 2.75 2.72 2.76 2.72 0.88", "130 (In3Zn) 2.04 2.29 2.61 2.49 2.80 2.62 0.74", "131 (InZn3) 1.95 2.27 -2.41 -2.28 -2.47 -2.40 0.23", "132 (InZn3) 1.91 2.08 2.83 2.68 2.94 2.82 0.85", "133 (In2Zn2) 2.01 2.24 -1.40 -1.38 -1.45 -1.39 0.85", "134 (In3Zn) 1.98 2.26 -2.44 -2.27 -2.61 -2.42 0.39", "135 (In4) 2.13 2.53 2.33 2.15 2.51 2.33 0.85", "136 (In2Zn2) 1.99 2.16 2.42 2.23 2.60 2.41 0.47", "137 (Zn4) 1.93 2.03 1.22 1.18 1.23 1.21 0.27", "138 (In2Zn2) 2.02 2.33 1.58 1.56 1.59 1.57 0.66", "139 (In2Zn) 1.97 2.07 1.83 1.60 2.05 1.84 0.73", "140 (In2Zn2) 1.96 2.24 2.74 2.61 2.90 2.73 0.87", "141 (In2Zn2) 1.97 2.28 2.67 2.53 2.75 2.66 0.60", "142 (In3) 2.10 2.13 -5.66 -5.35 -5.89 -5.63 0.81", "143 (In2Zn2) 1.94 2.14 2.18 2.10 2.29 2.17 0.34", "144 (InZn3) 2.02 2.14 -3.17 2.97 -3.37 -3.17 0.99", "145 (In2Zn2) 1.90 2.61 2.92 2.78 3.01 2.90 0.69", "146 (In3Zn) 1.98 2.18 -1.85 -1.78 -1.96 -1.84 0.57", "147 (In2Zn2) 1.93 2.35 1.60 1.52 1.64 1.58 0.51", "148 (In2Zn2) 1.95 2.31 2.55 2.40 2.66 2.53 0.27", "149 (InZn3) 1.94 2.13 -1.29 -1.22 -1.38 -1.29 0.63", "150 (InZn4) 1.96 2.46 1.30 1.16 1.34 1.30 0.67", "151 (Zn4) 1.93 1.98 -2.43 -2.34 -2.49 -2.42 0.65", "152 (InZn3) 1.93 2.22 -1.70 -1.61 -1.77 -1.70 0.48", "153 (In2Zn2) 2.03 2.26 -1.92 1.80 -1.88 -1.91 0.93", "154 (In2Zn2) 2.04 2.15 1.56 1.52 1.61 1.56 0.26", "155 (Zn4) 1.93 2.17 -2.60 -2.42 -2.70 -2.58 0.55"], "mean_size_of_C_Q_MHz": {"all": {"r²SCAN": 2.22, "LAK": 2.11, "HSE06": 2.31, "semicore r²SCAN": 2.21}, "the 3 with 3 metals": {"r²SCAN": 3.98, "LAK": 3.7, "HSE06": 4.19, "semicore r²SCAN": 3.97}, "the 76 with 4 metals": {"r²SCAN": 2.14, "LAK": 2.04, "HSE06": 2.23, "semicore r²SCAN": 2.13}, "the 5 with 5 metals": {"r²SCAN": 2.28, "LAK": 2.18, "HSE06": 2.36, "semicore r²SCAN": 2.28}}}, "run_times": ["r²SCAN ground state, with core levels and field gradients, in VASP (156 atoms): 632 s on 16 vCPUs (AMD EPYC).", "LAK ground state, with core levels and field gradients, in VASP (156 atoms): 844 s on 16 vCPUs (Intel Xeon).", "HSE06 ground state, with core levels and field gradients, in VASP (156 atoms): 2,532 s on 16 vCPUs (AMD EPYC).", "semicore r²SCAN ground state, with core levels and field gradients, in VASP (156 atoms): 2,135 s on 16 vCPUs (Intel Xeon)."]}